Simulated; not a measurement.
{"material": "GaAs₀.₆₂₅Sb₀.₃₇₅/Hg₀.₃₁₂₅Mg₀.₆₈₇₅S on GaAs₀.₆₂₅Sb₀.₃₇₅(110)", "family": "junctions between semiconductors of different families", "design": {"substrate": "GaAs0.625Sb0.375", "face": "110", "first": "GaAs0.625Sb0.375", "second": "Hg0.3125Mg0.6875S"}, "junction": "GaAs₀.₆₂₅Sb₀.₃₇₅/Hg₀.₃₁₂₅Mg₀.₆₈₇₅S on GaAs₀.₆₂₅Sb₀.₃₇₅(110)", "substrate": "GaAs0.625Sb0.375", "face": "110", "method": "VASP. Each layer is strained to the substrate's lattice and relaxed in r²SCAN+rVV10. Its band edges are HSE06's, plus the shift that spin–orbit coupling gives the valence edge in r²SCAN. A superlattice of the two, relaxed in r²SCAN, lines them up. An alloy's conduction edge is the centre of its lowest unfolded valley. Its valence edge comes from the centre of its cell's three top levels, split again by the standard three-band formula, with its parents' calculated splitting under this strain and the cell's own strength of spin–orbit coupling.", "check_against_measurements": {"summary": "Against 14 measured junctions between families, the barrier for holes missed by 0.38 eV on average and by up to 0.75. Ten have germanium or its tin alloy as one side, six of them from one laboratory, and all ten steps came out too large in size. Only two join a III–V to a II–VI, and both came out about 0.2 eV too small. The other two, with silicon and copper chloride, came out 0.6 eV too small, and silicon-rich layers were left out of these rules after that was seen. Ten were measured on (001), where the offset depends on the interface's make-up, and all were calculated on (110). Barriers for electrons missed by 0.34 on average, their changes were no better than predicting none, and the gaps weren't scored.", "properties": {"barrier for holes": {"bar": "missed, with values 0.38 eV off on average against a bar of 0.34, though its error in a change is 0.17 where predicting no change has 0.49", "least_change_taken_as_resolved": "0.65 eV"}}, "failed": {"barrier for electrons": "an error in a change of 0.34 eV, against a bar of 0.17 and 0.33 for predicting no change"}}, "limits": "The atoms are at rest and the interfaces abrupt. Each layer is taken as coherent and uniform, whether or not it could be grown so. This method's gaps are mostly too small, by up to about 0.3 eV in cubic III–V compounds, 0.5 in cubic II–VI ones and 0.9 in ZnO, so it can close a narrow gap that is really open. Real interfaces between families mix and dope each other, which is left out. Against the centre of the top levels in cells of 256 atoms, in r²SCAN without spin–orbit coupling, an alloy's valence edge was mostly within 0.04 eV, but up to 0.12 too low in alloys of very unlike anions, whose highest, partly localised level lay up to 0.18 above it. The small cell also mixes the valleys, so the conduction edge can lie 0.3 eV above the cell's lowest level, and is then uncertain by about 0.1.", "definition": "A barrier is the step in energy that a carrier meets in passing from the first layer into the second, as the mean of the superlattice's two interfaces. For electrons it is the second layer's conduction edge less the first's, and for holes the first layer's valence edge less the second's.", "barriers_eV": {"HSE06": {"electrons": -0.224, "holes": 1.778}, "HSE06 with spin–orbit coupling": {"electrons": -0.224, "holes": 1.928}}, "alignment_as_calculated": "of type II, with electrons in the second layer and holes in the first, whose edges lie 0.53 eV apart (within the method's error of touching), though its smaller barrier is near enough to zero for the method's error to change the type", "first_layer": {"material": "GaAs0.625Sb0.375", "cell": "one special quasirandom structure of 32 atoms", "unstrained_a_by_Vegards_law_A": 5.823, "mean_strain_in_plane_percent": 0.0, "strain_along_growth_axis_percent": 0.06, "mean_tensile_stress_in_plane_GPa": -0.0, "mean_bond_lengths_A": {"Ga–As": 2.473, "Ga–Sb": 2.608}, "band_gap_eV": {"HSE06": 0.92, "HSE06 with spin–orbit coupling": 0.757}, "HSE06_valleys_above_conduction_edge_eV": {"Γ": [0.0], "L": [0.38, 0.38, 0.37, 0.38], "Δ": [0.76, 0.76, 0.71], "X": [0.88, 0.88, 0.83]}, "splitting_of_top_two_valence_bands_from_its_parents_under_this_strain_eV": 0.0, "small_cells_own_highest_level_above_the_valence_edge_eV": 0.053, "structure_before_relaxing": {"cell_A": [[8.235, 0.0, 0.0], [0.0, 11.646, 0.0], [0.0, 0.0, 8.235]], "symbols": ["Ga", "As", "Ga", "As", "Ga", "As", "Ga", "As", "Ga", "As", "Ga", "As", "Ga", "As", "Ga", "Sb", "Ga", "As", "Ga", "As", "Ga", "As", "Ga", "Sb", "Ga", "Sb", "Ga", "Sb", "Ga", "Sb", "Ga", "Sb"], "positions_A": [[0.0, 0.0, 1.029], [0.0, 1.456, 3.088], [2.059, 2.912, 3.088], [2.059, 4.367, 1.029], [0.0, 0.0, 5.147], [0.0, 1.456, 7.206], [2.059, 2.912, 7.206], [2.059, 4.367, 5.147], [0.0, 5.823, 1.029], [0.0, 7.279, 3.088], [2.059, 8.734, 3.088], [2.059, 10.19, 1.029], [0.0, 5.823, 5.147], [0.0, 7.279, 7.206], [2.059, 8.734, 7.206], [2.059, 10.19, 5.147], [4.117, 0.0, 1.029], [4.117, 1.456, 3.088], [6.176, 2.912, 3.088], [6.176, 4.367, 1.029], [4.117, 0.0, 5.147], [4.117, 1.456, 7.206], [6.176, 2.912, 7.206], [6.176, 4.367, 5.147], [4.117, 5.823, 1.029], [4.117, 7.279, 3.088], [6.176, 8.734, 3.088], [6.176, 10.19, 1.029], [4.117, 5.823, 5.147], [4.117, 7.279, 7.206], [6.176, 8.734, 7.206], [6.176, 10.19, 5.147]]}, "structure_after_relaxing": {"cell_A": [[8.235, 0.0, 0.0], [0.0, 11.646, 0.0], [0.0, 0.0, 8.24]], "symbols": ["Ga", "As", "Ga", "As", "Ga", "As", "Ga", "As", "Ga", "As", "Ga", "As", "Ga", "As", "Ga", "Sb", "Ga", "As", "Ga", "As", "Ga", "As", "Ga", "Sb", "Ga", "Sb", "Ga", "Sb", "Ga", "Sb", "Ga", "Sb"], "positions_A": [[0.094, 0.099, 1.03], [0.026, 1.511, 3.056], [2.041, 2.933, 3.083], [2.033, 4.315, 1.03], [0.003, 0.207, 5.15], [0.026, 1.511, 7.244], [2.041, 2.933, 7.217], [2.016, 4.311, 5.15], [0.012, 5.773, 1.03], [0.045, 7.226, 3.059], [1.969, 8.764, 2.982], [2.021, 10.247, 1.03], [0.103, 5.869, 5.15], [0.045, 7.226, 7.241], [1.968, 8.764, 7.318], [2.027, 10.241, 5.15], [4.013, 0.055, 1.03], [4.086, 1.506, 3.058], [6.186, 2.845, 2.988], [6.21, 4.315, 1.03], [4.115, 0.155, 5.15], [4.086, 1.506, 7.243], [6.186, 2.845, 7.312], [6.198, 4.326, 5.15], [4.12, 5.615, 1.03], [4.089, 7.231, 3.056], [6.281, 8.649, 3.089], [6.203, 10.231, 1.03], [3.996, 5.718, 5.15], [4.089, 7.231, 7.244], [6.281, 8.649, 7.211], [6.211, 10.237, 5.15]]}}, "second_layer": {"material": "Hg0.3125Mg0.6875S", "cell": "one special quasirandom structure of 32 atoms", "unstrained_a_by_Vegards_law_A": 5.729, "mean_strain_in_plane_percent": 1.64, "strain_along_growth_axis_percent": -1.62, "mean_tensile_stress_in_plane_GPa": 1.6, "mean_bond_lengths_A": {"Hg–S": 2.57, "Mg–S": 2.463}, "band_gap_eV": {"HSE06": 2.474, "HSE06 with spin–orbit coupling": 2.46}, "HSE06_valleys_above_conduction_edge_eV": {"Γ": [0.0], "L": [1.66, 1.45, 1.67, 1.73], "X": [1.79, 1.78, 1.81], "Δ": [1.93, 1.92, 1.91]}, "splitting_of_top_two_valence_bands_from_its_parents_under_this_strain_eV": 0.107, "small_cells_own_highest_level_above_the_valence_edge_eV": 0.063, "structure_before_relaxing": {"cell_A": [[8.235, 0.0, 0.0], [0.0, 11.646, 0.0], [0.0, 0.0, 8.023]], "symbols": ["Hg", "S", "Mg", "S", "Hg", "S", "Hg", "S", "Mg", "S", "Hg", "S", "Mg", "S", "Mg", "S", "Hg", "S", "Mg", "S", "Mg", "S", "Mg", "S", "Mg", "S", "Mg", "S", "Mg", "S", "Mg", "S"], "positions_A": [[0.0, 0.0, 1.003], [0.0, 1.456, 3.009], [2.059, 2.912, 3.009], [2.059, 4.367, 1.003], [0.0, 0.0, 5.015], [0.0, 1.456, 7.02], [2.059, 2.912, 7.02], [2.059, 4.367, 5.015], [0.0, 5.823, 1.003], [0.0, 7.279, 3.009], [2.059, 8.734, 3.009], [2.059, 10.19, 1.003], [0.0, 5.823, 5.015], [0.0, 7.279, 7.02], [2.059, 8.734, 7.02], [2.059, 10.19, 5.015], [4.117, 0.0, 1.003], [4.117, 1.456, 3.009], [6.176, 2.912, 3.009], [6.176, 4.367, 1.003], [4.117, 0.0, 5.015], [4.117, 1.456, 7.02], [6.176, 2.912, 7.02], [6.176, 4.367, 5.015], [4.117, 5.823, 1.003], [4.117, 7.279, 3.009], [6.176, 8.734, 3.009], [6.176, 10.19, 1.003], [4.117, 5.823, 5.015], [4.117, 7.279, 7.02], [6.176, 8.734, 7.02], [6.176, 10.19, 5.015]]}, "structure_after_relaxing": {"cell_A": [[8.235, 0.0, 0.0], [0.0, 11.646, 0.0], [0.0, 0.0, 7.971]], "symbols": ["Hg", "S", "Mg", "S", "Hg", "S", "Hg", "S", "Mg", "S", "Hg", "S", "Mg", "S", "Mg", "S", "Hg", "S", "Mg", "S", "Mg", "S", "Mg", "S", "Mg", "S", "Mg", "S", "Mg", "S", "Mg", "S"], "positions_A": [[-0.02, -0.04, 1.015], [-0.012, 1.604, 2.99], [2.061, 2.921, 2.966], [2.057, 4.467, 1.058], [-0.034, -0.05, 4.969], [-0.064, 1.555, 6.977], [2.09, 2.939, 6.948], [2.06, 4.473, 4.879], [-0.014, 5.813, 0.989], [-0.086, 7.219, 3.005], [2.076, 8.603, 3.0], [2.068, 10.139, 0.94], [-0.004, 5.802, 5.008], [0.001, 7.287, 6.973], [2.06, 8.673, 6.947], [2.117, 10.201, 5.033], [4.143, 0.007, 1.014], [4.124, 1.558, 3.063], [6.172, 2.967, 3.016], [6.169, 4.408, 1.009], [4.118, -0.017, 4.955], [4.209, 1.493, 6.894], [6.175, 2.971, 6.998], [6.177, 4.415, 5.011], [4.12, 5.803, 0.972], [4.219, 7.196, 2.991], [6.175, 8.683, 3.014], [6.172, 10.062, 0.999], [4.122, 5.801, 5.006], [4.113, 7.279, 6.971], [6.174, 8.673, 6.949], [6.082, 10.136, 4.978]]}}, "superlattice_before_relaxing": {"cell_A": [[8.235, 0.0, 0.0], [0.0, 11.646, 0.0], [0.0, 0.0, 32.423]], "symbols": ["Ga", "As", "Ga", "As", "Ga", "As", "Ga", "As", "Ga", "As", "Ga", "As", "Ga", "As", "Ga", "Sb", "Ga", "As", "Ga", "As", "Ga", "As", "Ga", "Sb", "Ga", "Sb", "Ga", "Sb", "Ga", "Sb", "Ga", "Sb", "Ga", "As", "Ga", "As", "Ga", "As", "Ga", "As", "Ga", "As", "Ga", "As", "Ga", "As", "Ga", "Sb", "Ga", "As", "Ga", "As", "Ga", "As", "Ga", "Sb", "Ga", "Sb", "Ga", "Sb", "Ga", "Sb", "Ga", "Sb", "Hg", "S", "Mg", "S", "Hg", "S", "Hg", "S", "Mg", "S", "Hg", "S", "Mg", "S", "Mg", "S", "Hg", "S", "Mg", "S", "Mg", "S", "Mg", "S", "Mg", "S", "Mg", "S", "Mg", "S", "Mg", "S", "Hg", "S", "Mg", "S", "Hg", "S", "Hg", "S", "Mg", "S", "Hg", "S", "Mg", "S", "Mg", "S", "Hg", "S", "Mg", "S", "Mg", "S", "Mg", "S", "Mg", "S", "Mg", "S", "Mg", "S", "Mg", "S"], "positions_A": [[0.094, 0.099, 1.03], [0.026, 1.511, 3.056], [2.041, 2.933, 3.083], [2.033, 4.315, 1.03], [0.003, 0.207, 5.15], [0.026, 1.511, 7.244], [2.041, 2.933, 7.217], [2.016, 4.311, 5.15], [0.012, 5.773, 1.03], [0.045, 7.226, 3.059], [1.969, 8.764, 2.982], [2.021, 10.247, 1.03], [0.103, 5.869, 5.15], [0.045, 7.226, 7.241], [1.968, 8.764, 7.318], [2.027, 10.241, 5.15], [4.013, 0.055, 1.03], [4.086, 1.506, 3.058], [6.186, 2.845, 2.988], [6.21, 4.315, 1.03], [4.115, 0.155, 5.15], [4.086, 1.506, 7.243], [6.186, 2.845, 7.312], [6.198, 4.326, 5.15], [4.12, 5.615, 1.03], [4.089, 7.231, 3.056], [6.281, 8.649, 3.089], [6.203, 10.231, 1.03], [3.996, 5.718, 5.15], [4.089, 7.231, 7.244], [6.281, 8.649, 7.211], [6.211, 10.237, 5.15], [0.094, 0.099, 9.27], [0.026, 1.511, 11.296], [2.041, 2.933, 11.323], [2.033, 4.315, 9.27], [0.003, 0.207, 13.39], [0.026, 1.511, 15.484], [2.041, 2.933, 15.458], [2.016, 4.311, 13.39], [0.012, 5.773, 9.27], [0.045, 7.226, 11.299], [1.969, 8.764, 11.223], [2.021, 10.247, 9.27], [0.103, 5.869, 13.39], [0.045, 7.226, 15.481], [1.968, 8.764, 15.558], [2.027, 10.241, 13.39], [4.013, 0.055, 9.27], [4.086, 1.506, 11.298], [6.186, 2.845, 11.228], [6.21, 4.315, 9.27], [4.115, 0.155, 13.39], [4.086, 1.506, 15.483], [6.186, 2.845, 15.553], [6.198, 4.326, 13.391], [4.12, 5.615, 9.27], [4.089, 7.231, 11.296], [6.281, 8.649, 11.329], [6.203, 10.231, 9.27], [3.996, 5.718, 13.39], [4.089, 7.231, 15.484], [6.281, 8.649, 15.452], [6.211, 10.237, 13.39], [8.215, 11.606, 17.496], [8.223, 1.604, 19.471], [2.061, 2.921, 19.447], [2.057, 4.467, 17.538], [8.201, 11.596, 21.449], [8.171, 1.555, 23.458], [2.09, 2.939, 23.428], [2.06, 4.473, 21.36], [8.221, 5.813, 17.47], [8.149, 7.219, 19.486], [2.076, 8.603, 19.481], [2.068, 10.139, 17.42], [8.231, 5.802, 21.489], [0.001, 7.287, 23.454], [2.06, 8.673, 23.428], [2.117, 10.201, 21.514], [4.143, 0.007, 17.495], [4.124, 1.558, 19.544], [6.172, 2.967, 19.496], [6.169, 4.408, 17.49], [4.118, 11.629, 21.435], [4.209, 1.493, 23.374], [6.175, 2.971, 23.479], [6.177, 4.415, 21.491], [4.12, 5.803, 17.452], [4.219, 7.196, 19.472], [6.175, 8.683, 19.495], [6.172, 10.062, 17.48], [4.122, 5.801, 21.486], [4.113, 7.279, 23.451], [6.174, 8.673, 23.43], [6.082, 10.136, 21.458], [8.215, 11.606, 25.467], [8.223, 1.604, 27.442], [2.061, 2.921, 27.418], [2.057, 4.467, 25.509], [8.201, 11.596, 29.42], [8.171, 1.555, 31.429], [2.09, 2.939, 31.399], [2.06, 4.473, 29.331], [8.221, 5.813, 25.441], [8.149, 7.219, 27.457], [2.076, 8.603, 27.452], [2.068, 10.139, 25.391], [8.231, 5.802, 29.46], [0.001, 7.287, 31.425], [2.06, 8.673, 31.399], [2.117, 10.201, 29.485], [4.143, 0.007, 25.466], [4.124, 1.558, 27.515], [6.172, 2.967, 27.468], [6.169, 4.408, 25.461], [4.118, 11.629, 29.407], [4.209, 1.493, 31.345], [6.175, 2.971, 31.45], [6.177, 4.415, 29.462], [4.12, 5.803, 25.423], [4.219, 7.196, 27.443], [6.175, 8.683, 27.466], [6.172, 10.062, 25.451], [4.122, 5.801, 29.458], [4.113, 7.279, 31.422], [6.174, 8.673, 31.401], [6.082, 10.136, 29.429]]}, "superlattice_after_relaxing": {"cell_A": [[8.235, 0.0, 0.0], [0.0, 11.646, 0.0], [0.0, 0.0, 32.423]], "symbols": ["Ga", "As", "Ga", "As", "Ga", "As", "Ga", "As", "Ga", "As", "Ga", "As", "Ga", "As", "Ga", "Sb", "Ga", "As", "Ga", "As", "Ga", "As", "Ga", "Sb", "Ga", "Sb", "Ga", "Sb", "Ga", "Sb", "Ga", "Sb", "Ga", "As", "Ga", "As", "Ga", "As", "Ga", "As", "Ga", "As", "Ga", "As", "Ga", "As", "Ga", "Sb", "Ga", "As", "Ga", "As", "Ga", "As", "Ga", "Sb", "Ga", "Sb", "Ga", "Sb", "Ga", "Sb", "Ga", "Sb", "Hg", "S", "Mg", "S", "Hg", "S", "Hg", "S", "Mg", "S", "Hg", "S", "Mg", "S", "Mg", "S", "Hg", "S", "Mg", "S", "Mg", "S", "Mg", "S", "Mg", "S", "Mg", "S", "Mg", "S", "Mg", "S", "Hg", "S", "Mg", "S", "Hg", "S", "Hg", "S", "Mg", "S", "Hg", "S", "Mg", "S", "Mg", "S", "Hg", "S", "Mg", "S", "Mg", "S", "Mg", "S", "Mg", "S", "Mg", "S", "Mg", "S", "Mg", "S"], "positions_A": [[0.069, 0.163, 1.086], [0.018, 1.715, 3.012], [2.053, 3.122, 3.123], [2.062, 4.596, 1.159], [0.003, 0.424, 5.116], [0.027, 1.72, 7.214], [2.048, 3.135, 7.236], [2.016, 4.506, 5.175], [-0.047, 5.903, 1.104], [0.041, 7.441, 3.059], [1.96, 8.997, 2.948], [2.029, 10.369, 0.943], [0.103, 6.066, 5.138], [0.047, 7.429, 7.226], [1.971, 8.967, 7.307], [2.02, 10.445, 5.138], [4.035, 0.118, 1.117], [4.096, 1.7, 3.037], [6.178, 3.074, 2.951], [6.197, 4.458, 0.936], [4.114, 0.354, 5.127], [4.089, 1.707, 7.215], [6.185, 3.05, 7.298], [6.199, 4.524, 5.132], [4.179, 5.853, 0.978], [4.092, 7.47, 3.009], [6.29, 8.877, 3.083], [6.192, 10.298, 0.926], [3.995, 5.913, 5.09], [4.091, 7.43, 7.2], [6.284, 8.853, 7.223], [6.217, 10.447, 5.158], [0.087, 0.296, 9.221], [0.032, 1.716, 11.235], [2.047, 3.143, 11.323], [2.037, 4.529, 9.276], [0.003, 0.385, 13.286], [0.009, 1.718, 15.336], [2.054, 3.081, 15.386], [2.021, 4.545, 13.388], [0.01, 5.979, 9.253], [0.05, 7.437, 11.274], [1.97, 8.978, 11.231], [2.02, 10.45, 9.262], [0.103, 6.122, 13.377], [0.033, 7.364, 15.494], [1.988, 8.825, 15.537], [2.03, 10.426, 13.426], [4.016, 0.251, 9.225], [4.087, 1.709, 11.236], [6.188, 3.046, 11.221], [6.208, 4.52, 9.261], [4.121, 0.326, 13.277], [4.113, 1.711, 15.317], [6.184, 3.032, 15.473], [6.201, 4.573, 13.362], [4.122, 5.834, 9.252], [4.087, 7.439, 11.295], [6.284, 8.85, 11.39], [6.201, 10.42, 9.303], [4.0, 5.97, 13.426], [4.108, 7.328, 15.617], [6.27, 8.788, 15.548], [6.213, 10.422, 13.482], [8.221, 11.691, 17.25], [8.233, 1.39, 19.52], [2.064, 2.676, 19.492], [2.038, 4.19, 17.48], [8.21, 11.361, 21.459], [8.171, 1.343, 23.471], [2.078, 2.746, 23.421], [2.065, 4.293, 21.346], [8.236, 5.646, 17.49], [8.149, 7.023, 19.504], [2.078, 8.432, 19.47], [2.037, 10.079, 17.496], [8.215, 5.599, 21.501], [-0.008, 7.062, 23.478], [2.055, 8.442, 23.458], [2.132, 9.974, 21.552], [4.135, 0.034, 17.246], [4.118, 1.339, 19.572], [6.17, 2.68, 19.552], [6.206, 4.172, 17.537], [4.121, 11.426, 21.457], [4.199, 1.285, 23.401], [6.17, 2.747, 23.466], [6.176, 4.201, 21.492], [4.125, 5.511, 17.682], [4.228, 7.011, 19.585], [6.184, 8.506, 19.469], [6.204, 10.025, 17.534], [4.141, 5.593, 21.561], [4.113, 7.062, 23.512], [6.167, 8.451, 23.429], [6.079, 9.915, 21.462], [8.223, 11.424, 25.504], [8.223, 1.391, 27.499], [2.059, 2.718, 27.442], [2.058, 4.255, 25.523], [8.206, 11.403, 29.517], [8.216, 1.405, 31.51], [2.086, 2.987, 31.618], [2.053, 4.267, 29.327], [8.213, 5.594, 25.466], [8.133, 7.004, 27.488], [2.068, 8.389, 27.451], [2.061, 9.929, 25.403], [8.226, 5.565, 29.476], [0.014, 7.114, 31.455], [2.055, 8.571, 31.446], [2.12, 9.998, 29.475], [4.134, -0.197, 25.503], [4.115, 1.348, 27.565], [6.161, 2.735, 27.435], [6.169, 4.183, 25.451], [4.101, 11.458, 29.49], [4.135, 1.317, 31.475], [6.157, 2.743, 31.39], [6.171, 4.189, 29.419], [4.131, 5.585, 25.467], [4.228, 6.997, 27.461], [6.176, 8.489, 27.401], [6.177, 9.873, 25.416], [4.118, 5.555, 29.426], [4.088, 7.095, 31.378], [6.163, 8.469, 31.267], [6.069, 9.962, 29.339]]}, "run_times": ["r²SCAN+rVV10 relaxation of a strained layer in VASP, 2 runs (32 atoms): 1,197 to 3,885 s each on 16 vCPUs (AMD EPYC).", "r²SCAN and HSE06 levels of a strained layer in VASP, 2 runs (32 atoms): 946 to 3,295 s each on 16 vCPUs (AMD EPYC).", "r²SCAN levels of a strained layer, without and with spin–orbit coupling, in VASP, 2 runs (32 atoms): 481 to 912 s each on 16 vCPUs (AMD EPYC).", "r²SCAN relaxation of the superlattice in VASP (128 atoms): 5,291 s on 60 vCPUs (AMD EPYC)."]}